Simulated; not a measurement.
{"formula": "Ti3TaPd2", "space_group": "P4/mmm", "property": "magnetic moments under pressure", "method": {"name": "r²SCAN, from cells of slightly less and more volume with the shape and atoms relaxed, at 0 K", "program": "dft", "known_error": "In our tests of r²SCAN on three strongly magnetic metals, the net moment's fall with pressure was within 12% of the measured one in two of them, but three times too small in YFe₂, and in 29 crystals whose d ln m/d ln V was 1 or more, another meta-GGA found no magnetic order in half, and typically differed by a factor of two in the rest."}, "notes": ["The values leave out spin–orbit coupling.", "The remaining notes are on the crystal's structure and ground state.", "r²SCAN can give a metal moments that are too large, or that the real one lacks, and can choose the wrong order."], "caution": "The crystal's structure or ground state is in some doubt; see the notes after the results.", "structure": {"cell": {"a": 3.011, "c": 10.791}, "sites": [["Ti", "1a", 0, 0, 0], ["Ti", "2g", 0, 0, 0.3242], ["Ta", "1d", 0.5, 0.5, 0.5], ["Pd", "2h", 0.5, 0.5, 0.1698]], "relaxed_in": "r²SCAN", "starting_structure": "a calculated one from the Alexandria database"}, "values": {"log_moment_slope_with_log_volume": 2.44, "hydrostatic_bulk_modulus_GPa": 159}, "ground_state": {"method": "r²SCAN", "program": "dft", "energy_above_hull_meV_per_atom": 46, "magnetic_order": "antiferromagnetic", "kind_of_order_is_decided_in_this_method": false}, "notes_on_the_results": {"notes": ["With 2% less and more volume (steps of 0.02 in ln V), and the shape and atoms relaxed, in the same magnetic order, the pressure changes by +3.32 and −3.03 GPa, which is a bulk modulus of 159 GPa. Each 1% of volume changes a by 0.31% and c by 0.38%.", "The integral of the spin density's size, which is 0.18 μB per atom, changes by −4.51% when squeezed and by +5.26% when stretched, so d ln m/d ln V is 2.44.", "The remaining notes are on the crystal's structure and ground state.", "The magnetic order is undecided, since the lowest states are too close to rank with confidence.", "In its magnetic order, a distortion shifts atoms by up to 0.09 Å, which is averaged out in the structure that is given."]}, "run_times": {"this_property": ["r²SCAN relaxation in a fixed cell, 8 runs (24 atoms, 216 k-points, spin-polarised): from 4.2 min (4 steps) to 8.3 min (5 steps) on 16 vCPUs (Intel Xeon), summing to 50 min."]}}